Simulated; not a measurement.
{"formula": "ZnTe", "space_group": "F-43m", "property": "the electronic and static permittivities, Born charges and optical vibrations at Γ", "method": {"name": "the dielectric response, starting from the crystal as relaxed in HSEsol", "program": "our DFT code", "run_in": "HSEsol", "as_run": ["Our DFT code calculated the response to a field and the vibrations at Γ by perturbation theory in HSEsol, for the relaxed crystal."], "by_quantity": ["birefringence: HSEsol, of the electrons alone, at long wavelengths; in size", "refractive index: HSEsol, of the electrons alone, at long wavelengths"], "in_general": "Perturbation theory gives the electronic permittivity and, except in most magnets, the Born charges. Where it can't take the ground state's functional, another stands in. Harmonic vibrations give the ions' part. Against measurements, r²SCAN's electronic permittivity was typically 5% off (HSE06's 2%), at worst 31% high or 66% low, and the top frequency 3%. Across 120 crystals, r²SCAN's static permittivity was typically 4% off below 20, and 21% above. Our DFT code gives the electrons' response and force constants. A repeat uses VASP. Our own scripts take slopes where runs give only forces or Berry phases, impose symmetry and sum rules, find the modes, and apply Gonze and Lee's formulas."}, "notes": ["Our DFT code calculated the response to a field and the vibrations at Γ by perturbation theory in HSEsol, for the relaxed crystal."], "values": {"electronic_permittivity": 7.47, "static_permittivity": 9.9, "refractive_index": 2.732, "birefringence": 0, "lowest_optical_vibration_at_Γ_in_cm⁻¹": 183, "highest_vibration_at_Γ_without_the_longitudinal_shift_in_cm⁻¹": 183, "highest_vibration_at_Γ_with_the_longitudinal_shift_in_cm⁻¹": 210}, "structure": {"cell": {"a": 6.074}, "sites": [["Zn", "4a", 0, 0, 0], ["Te", "4c", 0.25, 0.25, 0.25]], "relaxed_in": "HSEsol", "starting_structure": "a measured one from the Crystallography Open Database"}, "notes_on_the_results": {"notes": ["Electronic permittivity ε∞, with the ions held: 7.47. Well below the gap and above the vibrations, the mean gives a refractive index of 2.732.", "Born charges in e, as means over directions: Zn +2.00, Te −2.00.", "Static permittivity, with the ions free and the cell held: 9.89. The ions' part comes from the vibration at 183 cm⁻¹, whose kinetic energy is 66% Zn and 34% Te.", "Optical vibrations at Γ, without the longitudinal shift, in cm⁻¹: 183* (×3). Those marked * are infrared-active. With the field that a long polar wave brings, the highest frequency in any direction is 210 cm⁻¹."]}, "run_times": {"this_calculation": ["Our DFT code, HSEsol DFPT Γ-point phonons with their ground state (2 atoms, 7×7×7 k-mesh): 46 s on 16 vCPUs (Intel Xeon).", "Our DFT code, HSEsol single point (2 atoms, 4×4×4 k-mesh): 6 s on 16 vCPUs (Intel Xeon).", "Our DFT code, HSEsol DFPT permittivity and Born charges with their ground state (2 atoms, 4×4×4 k-mesh, 6×6×6 k-mesh for the field's response in a reduced basis, 3×3×3 k-mesh for the exact exchange in that response): 1.8 min on 16 vCPUs (Intel Xeon).", "Together these used 42 vCPU-minutes."]}}